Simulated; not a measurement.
{"formula": "K2SrVB5O12", "space_group": "P2_1", "property": "relaxed structure and formation energy", "method": {"name": "r²SCAN", "program": "dft", "known_error": "On oxides and halides in our tests, it missed measured formation enthalpies by 0.07 eV per atom and volumes by 1% on average. Its competing phases and elements may have used any of our builds. Put on one zero, their energies agreed within 0.13 meV per atom in nine of ten, but about one magnetic run in fifty ended in another state."}, "notes": ["A learned potential took the relaxation's first steps, and DFT finished it. No distortion of lower symmetry was looked for, except any that an order of spins or orbitals brings, so the crystal may be unstable against one.", "The hull is built from a list of measured and predicted phases of these elements, in the same method. Most of those were relaxed by a learned potential and then loosely by DFT, which in a few left the potential's cell as it was.", "In our tests the cohesive energies of 22 transition metals missed by 0.4 eV per atom on average, and a compound carries its elements' errors in proportion.", "A label such as K1 counts that element's sites, in the structure's order.", "Our list of phases has no other structure of this formula, so none was compared.", "In a chromate or an alkali metal's vanadate, the gap in r²SCAN can be too wide, as four were by 15 to 23% in our tests."], "values": {"formation_energy_eV_per_atom": -2.7, "energy_above_hull_meV_per_atom": 0, "cohesive_energy_eV_per_atom": 6.19, "band_gap_eV": 4.39, "gap_is_direct": false, "least_direct_gap_eV": 4.4, "density_g_per_cm3": 2.8, "volume_Å3_per_atom": 13.06, "magnetic_order": "none", "dimensions_of_bonding": 3, "is_polar": true, "nearest_neighbours_Å": {"B–O": 1.34, "V–O": 1.65, "Sr–O": 2.48, "K–O": 2.55}, "neighbours": {"K1 and K2": "8 O at 2.55 to 3.37 Å [1 more O at 3.50 to 3.57 Å]", "Sr": "9 O at 2.48 to 2.88 Å", "V": "4 O at 1.65 to 1.86 Å [VO₄ tetrahedron, uneven bonds]", "B1 and B4": "4 O at 1.45 to 1.51 Å", "B2, B3 and B5": "3 O at 1.34 to 1.39 Å", "O1, O5 and O7": "2 B at 1.36 to 1.51 Å (116 to 122° apart), 1 Sr at 2.58 to 2.81 Å and 1 K at 2.65 to 2.92 Å", "O2": "2 B at 1.34 and 1.46 Å (131° apart) and 2 K at 3.03 and 3.17 Å", "O3": "1 V at 1.65 Å and 3 K (1 at 2.55, 1 at 2.58 and 1 at 3.18 Å)", "O4": "2 B at 1.36 and 1.46 Å (135° apart), 1 Sr at 2.88 Å and 1 K at 3.37 Å", "O6": "1 V at 1.67 Å, 1 Sr at 2.48 Å and 1 K at 2.64 Å", "O8": "2 B at 1.39 Å (120° apart) and 1 K at 2.86 Å", "O9": "2 B at 1.36 and 1.47 Å (124° apart) and 2 K at 2.80 and 3.16 Å", "O10": "1 V at 1.70 Å, 2 Sr at 2.56 and 2.79 Å and 1 K at 2.93 Å", "O11": "2 B at 1.38 and 1.50 Å (123° apart) and 2 Sr at 2.62 and 2.79 Å", "O12": "1 B at 1.37 Å, 1 V at 1.86 Å (B–O–V 137°) and 2 K at 2.81 and 3.20 Å"}, "shortest_distances_of_other_pairs_Å": {"Sr–B": 3.09, "K–B": 3.21, "Sr–V": 3.26, "K–V": 3.53, "K–Sr": 3.69, "K–K": 3.83}, "lowest_mixture_of_other_formulas": [{"formula": "SrB4O7", "space_group": "Pmn2_1", "share_of_atoms": 0.429, "formation_energy_eV_per_atom": -2.823, "structure_is_from": "the Materials Project"}, {"formula": "K2B4O7", "space_group": "P-1", "share_of_atoms": 0.309, "formation_energy_eV_per_atom": -2.569, "structure_is_from": "the Materials Project"}, {"formula": "KVO3", "space_group": "Pbcm", "share_of_atoms": 0.179, "formation_energy_eV_per_atom": -2.543, "structure_is_from": "the Materials Project"}, {"formula": "KSrVO4", "space_group": "P2_12_12_1", "share_of_atoms": 0.083, "formation_energy_eV_per_atom": -2.883, "structure_is_from": "the Materials Project"}], "energy_above_that_mixture_meV_per_atom": -1}, "measured": ["Measured at an unlisted temperature: a = 6.618 Å, b = 8.378 Å, c = 9.974 Å and β = 99.79° (Chen et al., Dalton Transactions, 2012; COD 7019805). The relaxed volume is 0.7% larger. In the measured cell, the relaxed fractional coordinates put every atom within 0.08 Å of its measured place.", "Measured: volume 12.98 Å³/atom (296 K, diffraction)."], "structure": {"cell": {"a": 6.633, "b": 8.405, "c": 9.981, "beta": 99.67}, "sites": [["K", "2a", 0.0976, 0, 0.4045], ["K", "2a", 0.1678, 0.5898, 0.2522], ["Sr", "2a", 0.432, 0.4666, 0.9724], ["V", "2a", 0.3382, 0.2579, 0.6934], ["B", "2a", 0.0209, 0.7773, 0.9065], ["B", "2a", 0.1222, 0.013, 0.072], ["B", "2a", 0.2787, 0.7741, 0.7425], ["B", "2a", 0.3393, 0.2239, 0.2], ["B", "2a", 0.4788, 0.7621, 0.5623], ["O", "2a", 0.0456, 0.6087, 0.9575], ["O", "2a", 0.0918, 0.7908, 0.7757], ["O", "2a", 0.127, 0.1644, 0.6251], ["O", "2a", 0.1469, 0.8724, 0.0102], ["O", "2a", 0.1945, 0.3242, 0.1137], ["O", "2a", 0.2724, 0.4427, 0.7303], ["O", "2a", 0.2886, 0.0559, 0.1678], ["O", "2a", 0.2921, 0.7818, 0.6051], ["O", "2a", 0.3454, 0.2511, 0.3463], ["O", "2a", 0.4509, 0.1742, 0.8426], ["O", "2a", 0.4542, 0.7552, 0.8373], ["O", "2a", 0.4737, 0.7583, 0.425]], "relaxed_in": "r²SCAN", "before_relaxation": {"source": "a measured one from the Crystallography Open Database", "space_group": "P2_1", "cell": {"a": 6.618, "b": 8.378, "c": 9.974, "beta": 99.79}, "sites": [["K", "2a", 0.1021, 0, 0.4032], ["K", "2a", 0.1677, 0.5866, 0.2594], ["Sr", "2a", 0.4285, 0.4686, 0.9727], ["V", "2a", 0.3393, 0.2565, 0.6929], ["B", "2a", 0.0204, 0.7797, 0.9049], ["B", "2a", 0.1209, 0.0138, 0.0702], ["B", "2a", 0.2788, 0.7767, 0.7434], ["B", "2a", 0.3429, 0.2234, 0.2009], ["B", "2a", 0.4768, 0.763, 0.5632], ["O", "2a", 0.0462, 0.6095, 0.9576], ["O", "2a", 0.0913, 0.7917, 0.7753], ["O", "2a", 0.1326, 0.1613, 0.6248], ["O", "2a", 0.1459, 0.8741, 0.0096], ["O", "2a", 0.1949, 0.3253, 0.1156], ["O", "2a", 0.2691, 0.44, 0.7281], ["O", "2a", 0.2913, 0.0564, 0.167], ["O", "2a", 0.2919, 0.7794, 0.6052], ["O", "2a", 0.3497, 0.2498, 0.3473], ["O", "2a", 0.4533, 0.1753, 0.8421], ["O", "2a", 0.4538, 0.756, 0.8369], ["O", "2a", 0.4718, 0.759, 0.4257]]}}, "notes_on_the_results": {"notes": ["Through its 9 O, Sr shares edges with 2 Sr, 1 V and 3 B, and corners with 1 V and 6 B. Through its 4 O, V shares an edge with 1 Sr, and corners with 1 Sr and 1 B. Through its 3 to 4 O, each B shares edges with 0 to 2 Sr, and corners with 0 to 3 Sr, 0 to 1 V and 2 to 4 B (B–O–B 116 to 135°). That count leaves out K.", "The formation energy is relative to bcc K, fcc Sr (ferromagnetic in r²SCAN, unlike the real metal; the moments lower that metal by about 8 meV per Sr atom), bcc V, α-rhombohedral B and O₂ molecules.", "The relaxed crystal is itself among the listed phases, one from the Materials Project, and the Materials Project or the COD lists a sample in its space group.", "No moments survive from a start with parallel spins.", "The band gap is indirect, from the zone-boundary point k = (0.5, 0, −0.5) to Γ. The least direct gap lies at the zone-boundary point k = (0.5, 0, −0.5). Here k is in the reciprocal axes of the conventional cell."]}, "run_times": {"relaxation_and_ground_state": ["The learned potential PET-OMat, first guess at the structure, which DFT may not use (42 atoms): 12 s on 4 vCPUs (AMD EPYC).", "r²SCAN single point, 2 runs (42 atoms): 24 s (24 k-points, spin-polarised) and 31 s (72 k-points) on 16 vCPUs (AMD EPYC).", "r²SCAN relaxation (42 atoms, 24 k-points, 7 steps): 29 s on 16 vCPUs (AMD EPYC).", "r²SCAN single point with band energies, 2 runs (42 atoms, 24 k-points): 34 s (bands at 30 k-points) and 51 s (bands at 57 k-points) on 16 vCPUs (AMD EPYC).", "Together these used 46 vCPU-minutes."]}}